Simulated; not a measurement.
{"formula": "KAsF6", "space_group": "R-3m", "property": "dielectric response", "method": {"name": "r²SCAN perturbation theory, at 0 K", "program": "dft", "known_error": "In our tests against measurements, in r²SCAN, electronic permittivities of main-group and closed-shell compounds were typically 4% too high (65 crystals)."}, "notes": ["The indices and the reflectance, at normal incidence, hold well below the gap and above the vibrations, and the polarisability is by Clausius and Mossotti's relation. A single permittivity is a mean over directions, and the single index and the reflectance follow from the mean electronic permittivity. The principal indices are listed lowest first, and the birefringence is their spread.", "Tensors have x along a and y in the plane of a and b, and a Born tensor is that of the atom at its site's listed position, with a row for each direction of the field.", "The listed frequencies are harmonic, at Γ and transverse, with each degenerate set given once, and a negative one is imaginary. Stability away from Γ wasn't calculated.", "The remaining notes are on the crystal's structure and ground state.", "A measured crystal that otherwise matches it is reported with a distortion to a lower symmetry, which the calculated one lacks.", "The gap of a halide in r²SCAN is typically 25 to 35% too narrow, by our tests."], "caution": "Some of these results are doubtful; see the notes after them.", "values": {"static_permittivity": null, "electronic_permittivity": 1.95, "ionic_permittivity": null, "refractive_index": 1.4, "principal_refractive_indices": [1.391, 1.391, 1.404], "birefringence": 0.013, "reflectance_below_the_gap": 0.027, "electronic_polarisability_Å3_per_formula_unit": 6.44, "static_permittivity_tensor": null, "electronic_permittivity_tensor": [[1.94, 0, 0], [0, 1.94, 0], [0, 0, 1.97]], "born_charges_e": [{"site": "K", "mean": 1.24, "tensor": [[1.23, 0, 0], [0, 1.23, 0], [0, 0, 1.26]]}, {"site": "As", "mean": 3.84, "tensor": [[3.78, 0, 0], [0, 3.78, 0], [0, 0, 3.95]]}, {"site": "F", "mean": -0.85, "tensor": [[-0.95, 0.21, -0.25], [0.21, -0.72, 0.14], [-0.25, 0.14, -0.87]]}], "infrared_active_frequencies_cm-1": [93, 126, 248, 369, 391, 676, 679], "permittivity_that_each_adds": null, "other_optical_frequencies_cm-1": [-39, 83, 250, 362, 364, 565, 673], "highest_polar_longitudinal_frequency_cm-1": 734}, "structure": {"cell": {"a": 7.376, "c": 7.153}, "sites": [["K", "3a", 0, 0, 0], ["As", "3b", 0, 0, 0.5], ["F", "18h", 0.1104, 0.8896, 0.6424]], "relaxed_in": "r²SCAN", "starting_structure": "a calculated one from the Materials Project"}, "measured": ["The measured highest infrared-active phonon that isn't an LO mode is 703 cm⁻¹, by infrared absorption, on a powder in a KBr pellet, for the crystal whose published structure has space group R-3 (Lawless, NASA CR-72640, 1970).", "A measured frequency includes anharmonicity, which a harmonic one leaves out, and a mode that the measurement doesn't see can lie higher."], "ground_state": {"method": "r²SCAN", "program": "dft", "energy_above_hull_meV_per_atom": 0, "magnetic_order": "none"}, "notes_on_the_results": {"notes": ["The static permittivity is too unsure to count as a result. A vibration at Γ is imaginary, at 39i cm⁻¹, so in r²SCAN the crystal would distort, unless zero-point motion or heat holds it. The ions' response holds only at a minimum. Moving the atoms along the vibration at 39i cm⁻¹ would lower the space group to R-3. As calculated, the static permittivity would be 5.25 in the plane of a and b and 4.57 along c, with a mean of 5.03.", "The lowest optical vibration's kinetic energy is 100% F, and the highest one's 71% F and 29% As.", "The structure's symmetry forbids piezoelectricity."]}, "run_times": {"this_property": ["r²SCAN DFPT Γ-point phonons, permittivity and Born charges with their ground state (8 atoms, 100 k-points, further k-points of its own for the field's response): 16 s on 16 vCPUs (AMD EPYC)."]}}